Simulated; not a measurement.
{"formula": "Ba3LuIr2O9", "space_group": "P6_3/mmc", "property": "magnetic ground state among collinear orders", "method": {"name": "r²SCAN", "program": "dft", "known_error": "On oxides and halides that come out as metals without a U in our tests, it told rightly whether a magnet has a net moment or is an antiferromagnet in 25 of 44, and gave moments to 32 of 38 that have no magnetic order. Its competing phases and elements may have used any of our builds. Put on one zero, their energies agreed within 0.13 meV per atom in nine of ten, but about one magnetic run in fifty ended in another state."}, "notes": ["The moments are spins alone, and a site's is that within a sphere whose radius is about 0.4 of its atom's shortest bond.", "A label such as O1 counts that element's sites, in the structure's order.", "The values with spin–orbit coupling rest on a further run, with no atom moved and the spins started along c. All the others leave it out.", "Without a U, r²SCAN can turn an insulating oxide or halide with moments into a metal.", "r²SCAN can give a metal moments that are too large, or that the real one lacks, and can choose the wrong order."], "caution": "Some of these results are doubtful; see the notes after them.", "structure": {"cell": {"a": 5.854, "c": 14.438}, "sites": [["Ba", "2b", 0, 0, 0.25], ["Ba", "4f", "1/3", "2/3", 0.0909], ["Lu", "2a", 0, 0, 0], ["Ir", "4f", "1/3", "2/3", 0.664], ["O", "6h", 0.5084, 0.0168, 0.25], ["O", "12k", 0.1751, 0.3502, 0.5858]], "relaxed_in": "r²SCAN", "starting_structure": "a calculated one from the Materials Project"}, "values": {"magnetic_order": "ferromagnetic", "kind_of_order_is_decided_in_this_method": false, "net_moment_μB_per_formula_unit": 0.94, "magnetisation_T": 0.051, "site_moments_μB": {"Ir": 0.18, "O1": 0.07, "O2": 0.04}, "spin_polarisation_at_fermi_level_percent": -48, "with_spin_orbit": {"sizes_of_spin_moments_μB": {"Ir": 0.12}, "net_spin_moment_μB_per_formula_unit": 0.67}, "without_it_on_the_same_k_points": {"sizes_of_spin_moments_μB": {"Ir": 0.17}, "net_spin_moment_μB_per_formula_unit": 0.91}, "list_of_orders": [{"order": "parallel spins", "energy_meV_per_magnetic_atom": 0}, {"order": "spins opposed in all of the Ir–Ir pairs at 5.82 Å", "energy_meV_per_magnetic_atom": 0.1}, {"order": "no moments", "energy_meV_per_magnetic_atom": 6.5}]}, "ground_state": {"method": "r²SCAN", "program": "dft", "energy_above_hull_meV_per_atom": 0}, "notes_on_the_results": {"notes": ["By their coarse meshes of k-points, the list's energies can be several meV off.", "The polarisation is averaged over about 0.1 eV, and is negative since it favours the minority spin.", "The magnetic order is undecided, since the lowest states are too close to rank with confidence. One of them has opposed spins and no net moment, and the values are for another.", "This is the lowest state found from 15 collinear starts. The list's distances and energies, per Ir, are from rougher runs with fewer k-points, on the structure relaxed from parallel spins. With the full k-points, and relaxed only where that promised a gain, the best other state lies 0.1 meV per Ir higher.", "The majority spin has a gap of 0.23 eV, with the Fermi level within 0.05 eV of its lower edge.", "Spin–orbit coupling takes the ground state's density of states at the Fermi level from 0.28 to 0.38 per eV per atom."]}}